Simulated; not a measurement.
{"formula": "Cu2AgGa", "space_group": "Pmmn", "property": "relaxed structure and formation energy", "method": {"name": "r²SCAN", "program": "dft", "known_error": "On alloys and other crystals with few anions or none in our tests, it missed measured formation enthalpies by 0.05 eV per atom and volumes by 1.5% on average. Its competing phases and elements may have used any of our builds. Put on one zero, their energies agreed within 0.13 meV per atom in nine of ten, but about one magnetic run in fifty ended in another state."}, "notes": ["A learned potential took the relaxation's first steps, and DFT finished it. No distortion of lower symmetry was looked for, except any that an order of spins or orbitals brings, so the crystal may be unstable against one.", "The hull is built from a list of measured and predicted phases of these elements, in the same method. Most of those were relaxed by a learned potential and then loosely by DFT, which in a few left the potential's cell as it was.", "In our tests the cohesive energies of 22 transition metals missed by 0.4 eV per atom on average, and a compound carries its elements' errors in proportion.", "The states at the Fermi level are averaged over about 0.1 eV.", "The formation energy is relative to fcc Cu, fcc Ag and α-Ga.", "Our list of phases has no other structure of this formula, so none was compared."], "structure": {"origin_choice": 2, "cell": {"a": 4.248, "b": 5.427, "c": 4.794}, "sites": [["Cu", "4e", 0.25, 0.0084, 0.1533], ["Ag", "2a", 0.25, 0.25, 0.6494], ["Ga", "2b", 0.25, 0.75, 0.7099]], "relaxed_in": "r²SCAN", "before_relaxation": {"source": "a calculated one from the Open Quantum Materials Database", "space_group": "Pmmn", "origin_choice": 2, "cell": {"a": 4.307, "b": 5.474, "c": 4.842}, "sites": [["Cu", "4e", 0.25, 0.0077, 0.1531], ["Ag", "2a", 0.25, 0.25, 0.6498], ["Ga", "2b", 0.25, 0.75, 0.7056]]}}, "values": {"formation_energy_eV_per_atom": -0.004, "energy_above_hull_meV_per_atom": 85, "cohesive_energy_eV_per_atom": 3.38, "band_gap_eV": 0.0, "states_at_fermi_level_per_eV_per_atom": 0.3, "unenhanced_sommerfeld_coefficient_mJ_per_K2_per_mol_of_atoms": 0.71, "density_g_per_cm3": 9.16, "volume_Å3_per_atom": 13.81, "magnetic_order": "none", "dimensions_of_bonding": 3, "is_polar": false, "nearest_neighbours_Å": {"Cu–Ga": 2.55, "Cu–Ag": 2.72}, "neighbours": {"Cu": "4 Ga (1 at 2.55, 2 at 2.58 and 1 at 3.01 Å), 4 Cu (2 at 2.58, 1 at 2.62 and 1 at 2.80 Å) and 4 Ag (3 at 2.72 and 1 at 2.75 Å) [anticuboctahedron]", "Ag": "8 Cu (6 at 2.72 and 2 at 2.75 Å) and 4 Ga at 2.73 Å [anticuboctahedron]", "Ga": "8 Cu (2 at 2.55, 4 at 2.58 and 2 at 3.01 Å) and 4 Ag at 2.73 Å [anticuboctahedron]"}, "shortest_distances_of_other_pairs_Å": {"Ag–Ag": 3.73, "Ga–Ga": 3.99}, "lowest_mixture_of_other_formulas": [{"formula": "Cu9Ga4", "space_group": "P-43m", "share_of_atoms": 0.565, "formation_energy_eV_per_atom": -0.118, "structure_is_from": "the Materials Project"}, {"formula": "Ag", "share_of_atoms": 0.25}, {"formula": "Cu10Ga7", "space_group": "C2/m", "share_of_atoms": 0.185, "formation_energy_eV_per_atom": -0.121, "structure_is_by_analogy": true}], "energy_above_that_mixture_meV_per_atom": 85}, "notes_on_the_results": {"notes": ["No lower state came from starting with parallel spins."]}, "run_times": {"relaxation_and_ground_state": ["The learned potential PET-MAD, first guess at the structure, which DFT may not use (8 atoms): 19 s on 4 vCPUs (Intel Xeon).", "r²SCAN single point, 5 runs (8 atoms): from 11 s (300 k-points, light settings) to 23 s (784 k-points) on 4 vCPUs (Intel Xeon), summing to 80 s.", "r²SCAN relaxation, 2 runs (8 atoms): 8 s (360 k-points, 9 steps) and 16 s (784 k-points, 6 steps) on 16 vCPUs (AMD EPYC).", "r²SCAN single point with band energies (8 atoms, 420 k-points, bands at 325 k-points): 6 s on 16 vCPUs (AMD EPYC).", "Together these used 15 vCPU-minutes."]}}